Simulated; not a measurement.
{"formula": "C16H8Br2F4N2", "space_group": "P-1", "property": "orbital make-up of the electronic states", "method": {"name": "r²SCAN+rVV10, with Löwdin's projections of the states", "program": "our DFT code", "known_error": "In our tests on 61 crystals, our DFT code and VASP agreed within 0.05 eV on a centre and 1 point on a share nine times in ten, but another choice of orbitals often changes a share by 10 to 60% of itself, and typically moves a centre by 0.1 eV, or by 0.3 for an early metal's d and 0.7 for a metal's p."}, "notes": ["Our DFT code projects the states on free atoms' orbitals, made orthogonal by Löwdin's method, and our own script averages over energy, so counts and shares are approximate.", "A shell's centre is the mean energy of the middle 80% of its filled states, over all its element's atoms, and its marks are the means around their 10% and 90% points. Its count includes its share of the bonds, so a formally empty shell has one too.", "What a shell has below the lowest energy that is counted, as in the 2s bands of N, O and F, is left out, so its count can be short.", "Energies are from the valence-band top, and states are counted down to −12 eV. A shell may have gaps between its marks, so its centre is a mean and needn't be a level. Weight in a distant band can pull a mark far out, and the centre too.", "The shares of the highest filled and the lowest empty state are means over any states that are degenerate with them. Those within 0.3 eV can differ, since a flatter band nearby can outweigh that state.", "The rest of the states lies in shells that aren't named, such as most elements' outer s, or in no orbital, as between the atoms.", "These states are calculated without spin–orbit coupling, which would split Br 4p.", "The remaining notes are on the crystal's structure and ground state.", "In a crystal of molecules, the gap in r²SCAN+rVV10 was typically 35 to 45% narrower than by G₀W₀ in our tests."], "structure": {"cell": {"a": 6.712, "b": 7.54, "c": 8.591, "alpha": 108.36, "beta": 96.68, "gamma": 108.71}, "sites": [["C", "2i", 0.004, 0.095, 0.3865], ["C", "2i", 0.1074, 0.1117, 0.6676], ["C", "2i", 0.1126, 0.2093, 0.5547], ["C", "2i", 0.2548, 0.6718, 0.1502], ["C", "2i", 0.2634, 0.8059, 0.0691], ["C", "2i", 0.3468, 0.7477, 0.3222], ["C", "2i", 0.3691, 0.0113, 0.1643], ["C", "2i", 0.4497, 0.9564, 0.408], ["H", "2i", 0.1781, 0.5102, 0.0806], ["H", "2i", 0.1928, 0.7541, 0.9354], ["H", "2i", 0.3417, 0.6486, 0.3902], ["H", "2i", 0.3796, 0.1207, 0.1049], ["N", "2i", 0.4625, 0.0863, 0.3289], ["Br", "2i", 0.2681, 0.4869, 0.6224], ["F", "2i", 0.0078, 0.1821, 0.2732], ["F", "2i", 0.2107, 0.2148, 0.8301]], "relaxed_in": "r²SCAN+rVV10", "starting_structure": "a measured one from the Crystallography Open Database"}, "values": {"filled_shells": {"C 2p": {"electrons_per_atom": 2.6, "centre_eV": -5.01, "lower_mark_eV": -10.0, "upper_mark_eV": -0.8}, "H 1s": {"electrons_per_atom": 0.7, "centre_eV": -5.68, "lower_mark_eV": -9.9, "upper_mark_eV": -2.9}, "N 2p": {"electrons_per_atom": 3.6, "centre_eV": -3.21, "lower_mark_eV": -9.0, "upper_mark_eV": -0.4}, "Br 4p": {"electrons_per_atom": 4.9, "centre_eV": -2.44, "lower_mark_eV": -5.7, "upper_mark_eV": -0.8}, "F 2p": {"electrons_per_atom": 5.2, "centre_eV": -6.23, "lower_mark_eV": -9.5, "upper_mark_eV": -3.5}}, "shares_within_0.3_eV_of_the_valence_band_top_percent": {"C 2p": 69, "Br 4p": 17, "F 2p": 6, "N 2p": 6, "the rest": 1}, "shares_within_0.3_eV_of_the_conduction_band_bottom_percent": {"C 2p": 73, "N 2p": 21, "Br 4p": 1, "the rest": 4}, "shares_of_the_highest_filled_state_percent": {"C 2p": 88, "F 2p": 6, "N 2p": 4, "Br 4p": 1, "the rest": 1}, "shares_of_the_lowest_empty_state_percent": {"C 2p": 78, "N 2p": 16, "Br 4p": 1, "the rest": 4}}, "ground_state": {"method": "r²SCAN+rVV10", "program": "our DFT code", "energy_above_hull_meV_per_atom": 350, "magnetic_order": "none"}, "run_times": {"this_property": ["Our DFT code, r²SCAN+rVV10 single point with density of states (32 atoms, 4×4×4 k-mesh, 567-point k-mesh for the density of states): 1.7 min on 16 vCPUs (AMD EPYC)."]}}